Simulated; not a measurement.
{"formula": "Tl2MnHf2Se6", "space_group": "C2/m", "property": "lattice thermal conductivity", "of": {"temperature_K": 600}, "method": {"name": "the phonons' Boltzmann equation with three-phonon, four-phonon and isotope scattering but none by spins, and wave-like tunnelling between branches, on forces from r²SCAN+rVV10", "program": "The DFT code, phono3py 4.13 and FourPhonon 1.3, with our own scripts for the force constants", "known_error": "In our tests near 300 K, some in PBEsol, crystals that were too anharmonic for this method or had imaginary modes came out at 0.3 to 4 times the measured value."}, "notes": ["The crystal is taken as perfectly ordered, and any mixing of its elements on one kind of site, as in a solid solution, would usually lower the conductivity, and greatly if their masses differ widely.", "An element's sites are numbered in the order in which the structure lists them.", "Wavevectors q are in the reciprocal axes of the conventional cell. After ≡ comes the shortest equivalent one.", "The vibrations are calculated without spin–orbit coupling, which can shift them with such heavy atoms.", "The remaining notes are on the crystal's structure and ground state.", "Without a U, the gap in r²SCAN+rVV10 of a compound with moments on an open d shell can be several times too narrow.", "r²SCAN+rVV10 can choose the wrong magnetic order, or give one to a crystal that really has none."], "caution": "Some of these results are doubtful; see the notes after them.", "structure": {"cell": {"a": 6.649, "b": 11.492, "c": 8.069, "beta": 105.68}, "sites": [["Tl", "4g", 0, 0.1652, 0], ["Mn", "2c", 0, 0, 0.5], ["Hf", "4h", 0, 0.3324, 0.5], ["Se", "4i", 0.2763, 0, 0.3048], ["Se", "8j", 0.2349, 0.1683, 0.6964]], "relaxed_in": "r²SCAN+rVV10", "starting_structure": "a calculated one from the Alexandria database"}, "values": {"conductivity_W_per_m_K": null}, "ground_state": {"method": "r²SCAN+rVV10", "program": "dft", "energy_above_hull_meV_per_atom": 10, "magnetic_order": "antiferromagnetic"}, "notes_on_the_results": {"notes": ["The conductivity isn't settled, since at 600 K the calculated widths of its phonons are on average 10.2% of their frequencies, and we trust this perturbation theory only up to 8%. The fitted force constants give no imaginary phonon.", "The solution itself came to 0.44 W/(m K), as a mean over directions. That and the figures below may be far off, and count as no values. In our tests, crystals that were too anharmonic mostly came out at 0.4 to 0.9 times their measured conductivities, but CuI at 4 times. The force constants were fitted to the forces in 64 randomly displaced supercells, with Born charges found by perturbation theory with PBEsol+U, on the crystal as relaxed in that, with a U of 3.9 eV on Mn.", "By direction, the solution came to 0.54 W/(m K) along a, 0.46 along b and 0.36 along c, and its principal values are 0.34, 0.46 and 0.54. The lowest lies 3° from the normal to a and b.", "The forces are those of the antiferromagnetic state that was calculated, at 0 K. Its spins then have less symmetry than the crystal, so the fit averages the force constants over their domains, and misses the harmonic forces by 0.5%. Heat that the spins carry is left out, and so is their scattering of phonons. That scattering would lower the lattice's part, above all where the spins are disordered. In our test at 300 K, MnF₂, MnO and MnTe, and NiO and Fe₂O₃ with a U, came out at 0.7 to 1.4 times their measured conductivities, but Cr₂O₃ at 3.4 times.", "The heat capacity is 1.52 MJ/(m³ K). In displacements as large as classical thermal motion's, the cubic forces are 29% of the harmonic ones. The strongest bonds set that figure, which says little of a loosely held atom. Over all the modes, most of which carry little heat, the phonons' widths are on average 10.2% of their frequencies. Four-phonon collisions make 23% of the scattering of those that carry the heat.", "Half of the heat is carried by phonons below 24 cm⁻¹, and nine tenths below 111, in a spectrum that reaches 229 and whose widest gap runs from 115 to 128. Half is carried by free paths of over 7.6 nm, in modes that hold 0.53% of the heat capacity. Half is carried by phonons that are faster than 1.6 km/s, and half by those that live longer than 5.1 ps. These medians follow whichever modes still carry the heat, so more scattering can raise them.", "By frequency, in steps of 20 cm⁻¹ from zero, the shares of the heat are 41, 29, 8, 5, 6, 1, 0, 2 and 3%, with 4% above 180. By branch, counted from the lowest at each wavevector, the first 6 carry 22, 24, 23, 1, 1 and 2%, and the other 27 together 27%.", "These are the 8 modes with the largest shares of the heat on this mesh of 810 wavevectors, each with its number of equivalent wavevectors, its frequency, speed and lifetime, and their joint share: branch 3 at q = (1/9, 0, 0), ×2, 19 cm⁻¹, 3.2 km/s, 16 ps, 4.0%; branch 3 at q = (0, 1/5, 0), ×2, 18 cm⁻¹, 2.9 km/s, 17 ps, 3.8%; branch 3 at q = (0, 0, 1/9), ×2, 14 cm⁻¹, 3.0 km/s, 21 ps, 3.5%; branch 2 at q = (0, 1/5, 1/9), ×4, 14 cm⁻¹, 1.7 km/s, 21 ps, 2.5%; branch 1 at q = (0, 1/5, 1/9), ×4, 13 cm⁻¹, 2.0 km/s, 15 ps, 2.4%; branch 2 at q = (1/9, 0, −1/9), ×2, 10 cm⁻¹, 1.6 km/s, 37 ps, 2.2%; branch 3 at q = (0, 1/5, 1/9), ×4, 22 cm⁻¹, 2.9 km/s, 6.3 ps, 2.1%; branch 2 at q = (1/9, 1/5, 0), ×4, 16 cm⁻¹, 2.0 km/s, 10 ps, 1.7%. The modes nearest Γ also stand for the longer waves that the mesh misses, so their shares, and those of the lowest frequencies, depend on the mesh. The four-phonon rates are sampled at random, so the lifetime and share of a mode that is scattered mostly that way can be far off.", "It would be 23% higher without four-phonon scattering, the same with one isotope of each element, and the same by relaxation times. Tunnelling between modes gives 39% of it, or 0.17 W/(m K), which is left out of the shares of the heat above. Our own correction for the longest sound waves, which phono3py's mesh samples poorly, gives 9% of the conductivity. In grains of 100 nm, whose walls scatter every phonon, it is 0.41 W/(m K), or 93% as much. That includes 0.17 W/(m K) of tunnelling, which was calculated again with the walls' scattering added to the modes' widths. Of the heat in those grains, tunnelling aside, half is carried below 26 cm⁻¹ and nine tenths below 149, and the lowest three branches carry 65%. With tunnelling, the conductivity within such a grain is 0.49 W/(m K) along a, 0.42 along b and 0.32 along c. Tunnelling isn't calculated again for the mean values without four-phonon scattering and with one isotope of each element, but is held at 0.17 W/(m K).", "By the fitted force constants, the lowest optical mode at Γ is 38 cm⁻¹, moving the atoms mostly along b, with 65% of its kinetic energy on Tl, 23% on Hf and 11% on Se; and the lowest mode of the waves that double the cell, at the zone-boundary point q = (1, 0, 0) ≡ (0, 1, 0), is 25 cm⁻¹, with 76% of its kinetic energy on Tl, 13% on Hf and 11% on Se (11% on Se2). Under 40 cm⁻¹ the fit can be off by tens of cm⁻¹, and can hide a weak instability. A mode can be low because its atoms are heavy, so these shares needn't show which atom is held most loosely.", "At 600 K its phonons are strongly damped. Heat then also shifts their frequencies, which is left out, and can change the value by a third or more.", "A separate calculation of its harmonic spectrum, by frozen waves, found no imaginary mode at its own wavevectors."]}, "run_times": {"this_property": ["Drawing of randomly displaced supercells: 2 s on 4 vCPUs (AMD EPYC).", "r²SCAN+rVV10 single point, 68 runs (spin-polarised): from 40 s (88 atoms, 4 k-points) to 4.5 min (110 atoms, 6 k-points) on 16 vCPUs, summing to 2.3 h.", "PBEsol+U single point (22 atoms, 18 k-points, spin-polarised): 37 s on 4 vCPUs (Intel Xeon).", "PBEsol+U relaxation, 2 runs (22 atoms, spin-polarised): 51 s (18 k-points, 6 steps) and 55 s (72 k-points, 3 steps) on 16 vCPUs (Intel Xeon).", "PBEsol+U single point with band energies, 3 runs (22 atoms, 72 k-points, spin-polarised): from 61 s (bands at 15 k-points) to 3.8 min (bands at 142 k-points) on 16 vCPUs (Intel Xeon), summing to 6.2 min.", "PBEsol+U DFPT permittivity and Born charges with their ground state (22 atoms, 48 k-points, further k-points of its own for the field's response, spin-polarised): 6.5 min on 16 vCPUs (AMD EPYC).", "phono3py and FourPhonon, phonon Boltzmann transport with three-phonon scattering and randomly sampled four-phonon processes, after a fit of force constants to given forces (11 atoms, 810 three-phonon q-points): 6.0 min on 16 vCPUs (AMD EPYC).", "Together these used 42 vCPU-hours."]}}